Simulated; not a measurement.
{"formula": "C10H8N2O4", "space_group": "C2/c", "property": "Bader charges", "method": {"name": "r²SCAN+rVV10, with Bader's analysis of the density", "program": "our DFT code", "known_error": "In our tests on over 100 crystals, our DFT code's and VASP's mean charges of an element differed by 0.01 e in the median, and by about 0.3 e at most, in perchlorates, where our DFT code's match a calculation with all the electrons."}, "notes": ["Sites are numbered by element in the order of the structure's list, and are given only where an element's atoms differ by 0.05 e or more.", "A Bader charge is not an oxidation state: in a salt it's usually smaller, and in an alloy it also counts how the atoms share the space.", "Our own script averages the atoms' charges, and gives any maximum of the density on a bond between two like atoms of a non-metal or metalloid to those atoms.", "The remaining notes are on the crystal's structure and ground state.", "In a crystal of molecules, the gap in r²SCAN+rVV10 was typically 35 to 45% narrower than by G₀W₀ in our tests."], "structure": {"cell": {"a": 10.263, "b": 11.483, "c": 7.738, "beta": 107.88}, "sites": [["C", "4e", 0, 0.0754, 0.25], ["C", "4e", 0, 0.837, 0.25], ["C", "8f", 0.0775, 0.3917, 0.2904], ["C", "8f", 0.1018, 0.0155, 0.381], ["C", "8f", 0.1022, 0.1049, 0.8817], ["C", "8f", 0.1189, 0.2667, 0.2832], ["H", "8f", 0.1075, 0.4163, 0.4338], ["H", "8f", 0.1314, 0.4478, 0.2216], ["H", "8f", 0.1773, 0.0636, 0.4844], ["H", "8f", 0.1802, 0.153, 0.9827], ["O", "8f", 0.0576, 0.3398, 0.893], ["O", "8f", 0.2321, 0.2277, 0.3036], ["N", "4e", 0, 0.1982, 0.25], ["N", "4e", 0, 0.7106, 0.25]], "relaxed_in": "r²SCAN+rVV10", "starting_structure": "a measured one from the Crystallography Open Database"}, "values": {"mean_charges_e": {"C": 0.36, "H": 0.09, "O": -0.87, "N": -0.47}, "charges_of_unlike_sites_e": {"C1": 0.37, "C2": 0.24, "C3": 0.0, "C4": 0.02, "C5": 0.02, "C6": 1.47, "H1": 0.08, "H2": 0.07, "H3": 0.09, "H4": 0.13, "O1": -0.5, "O2": -1.23, "N1": -1.31, "N2": 0.37}, "mean_basin_volumes_Å3": {"C": 8.6, "H": 5.9, "O": 16.3, "N": 9.0}}, "ground_state": {"method": "r²SCAN+rVV10", "program": "our DFT code", "energy_above_hull_meV_per_atom": 334, "magnetic_order": "none"}, "run_times": {"this_property": ["Our DFT code, r²SCAN+rVV10 single point with Bader charges (48 atoms, 96 k-points): 33 s on 16 vCPUs (Intel Xeon)."]}}